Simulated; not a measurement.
{"material": "amorphous Zr₀.₈Hf₀.₂O₂ on InAs", "family": "amorphous insulators on silicon, germanium and other cubic channels", "design": {"channel": "InAs", "host": "Zr", "guest": "Hf", "share": 0.2, "nitrogen": 0}, "what": "one periodic stack of amorphous Zr₀.₈Hf₀.₂O₂ and InAs(001), with two interfaces", "formula": "Hf10In48Zr40As40O112", "method": "A stack is periodic, with two abrupt interfaces on InAs(001), and has no native oxide, interlayer, hydrogen or fixed charge. Both of the channel's faces end in In. The insulator has just enough extra anions to take the electrons of the faces' cut bonds. The insulator was melted and quenched between the faces by the learned potential PET-MAD, with every mass set to 25 u, under restraints that keep the channel whole, its back bonds free of anions, the anions apart and the film unpolarised. Then r²SCAN relaxed it for up to about eight steps at one k-point, with the channel's inner planes held, and lined up the two sides by the potentials at their atoms. The insulator's edges are medians over 6 cells of the glass alone, which PET-MAD quenched and r²SCAN relaxed. They are from PBE0 with 1/ε∞ of exact exchange, in one snapshot of PET-MAD's zero-point and 300 K vibrations. The channel's edges are HSE06's at r²SCAN's lattice, with the valence edge raised as spin–orbit coupling raises r²SCAN's. The code is our DFT code, but for the channel's lattice and spin–orbit shift and the glass's ε∞, which are VASP's.", "check_against_measurements": {"summary": "This method failed its check, against internal photoemission from one group on 12 channels and photoemission from seven groups on silicon. Between channels, a change in the insulator's conduction edge over the channel's valence edge was 0.68 eV off (root mean square), where 0.5 was allowed and predicting no change gives 0.70. A change of insulator was 0.69 eV off for electrons, against 0.64, and 0.87 for holes, against 0.92. Without silica, both were about twice as far off as predicting no change. Against internal photoemission, the conduction edges of insulators other than silica lay 0.5 eV too low on silicon, on average, and 0.5 eV too high on germanium. Barriers for holes were 0.7 eV too high on average, and Al₂O₃'s and HfO₂'s on silicon 0.9 to 2.3 eV too high. Nine of the alloy channels weren't compared, SiGe among them. The channel's gap, which the barrier for electrons subtracts, is unchecked, as are the density, the permittivity and the bonds.", "properties": {}}, "caveats": ["The potential feels no long-range field, and it sets where the ions near the interface end up, and so the interface's dipole. Melting eight pairs again in r²SCAN moved their mean barriers by up to 0.7 eV, and the standard errors leave that out.", "A stack has a gap if r²SCAN gives it over 0.3 eV at its one k-point. The others are averaged in, and the mean is unsound if they are the majority.", "By our own rule, a cell is partly crystallised if its cations' strongest Bragg peak is over half a perfect crystal's. Glassy ones have 0.15 to 0.4 of it, and some lie between.", "The hybrid's gaps of these glasses can miss those of real films by about 2 eV either way. Silica's is 9.9 eV against a measured 8.9 (Afanas'ev and Stesmans, 2000)."], "this_stack": {"electron_barrier_ev": 2.815, "hole_barrier_ev": 2.473, "r2scan_gap_at_one_k_point_ev": 1.298}, "mean_of_all_stacks": {"electron_barrier_ev": 2.753, "hole_barrier_ev": 2.535, "percent_with_a_gap": 100.0}, "partly_crystallised": false, "strongest_bragg_peak_of_the_cations": 0.206, "mean_atom_of_the_channel_faces": {"bonds_to_insulator_anions": 2.375, "bonds_to_insulator_cations": 0.0, "bonds_along_the_face": 0.0, "share_with_under_four_bonds": 0.0}, "largest_force_left_ev_angstrom": 0.037, "quench_ps": 13.8, "structure_from_learned_potential": {"lattice_angstrom": [[12.219, 0.0, 0.0], [0.0, 12.219, 0.0], [0.0, 0.0, 32.231]], "sites_fractional": [["In", 0.0146, 0.0293, 0.474], ["In", 0.2733, 0.2084, 0.4761], ["In", 0.0224, 0.5021, 0.4757], ["In", 0.2366, 0.7193, 0.4631], ["In", 0.5117, 0.9931, 0.464], ["In", 0.7345, 0.2329, 0.477], ["In", 0.4536, 0.4888, 0.4818], ["In", 0.7643, 0.6945, 0.4885], ["As", 0.1369, 0.3566, 0.4334], ["As", 0.3847, 0.1168, 0.4182], ["As", 0.1211, 0.8764, 0.4286], ["As", 0.3799, 0.6121, 0.4209], ["As", 0.6201, 0.3818, 0.4321], ["As", 0.871, 0.1247, 0.4245], ["As", 0.6459, 0.8569, 0.429], ["As", 0.8796, 0.61, 0.4279], ["In", 0.0016, 0.2517, 0.3802], ["In", 0.2454, 0.9943, 0.3777], ["In", 0.9965, 0.7498, 0.38], ["In", 0.2427, 0.4884, 0.3788], ["In", 0.5087, 0.2598, 0.3791], ["In", 0.7458, 0.9938, 0.3787], ["In", 0.5079, 0.7555, 0.3792], ["In", 0.7444, 0.4928, 0.38], ["As", 0.125, 0.125, 0.3317], ["As", 0.375, 0.375, 0.3317], ["As", 0.125, 0.625, 0.3317], ["As", 0.375, 0.875, 0.3317], ["As", 0.625, 0.125, 0.3317], ["As", 0.875, 0.375, 0.3317], ["As", 0.625, 0.625, 0.3317], ["As", 0.875, 0.875, 0.3317], ["In", 0.0, 0.0, 0.2843], ["In", 0.25, 0.25, 0.2843], ["In", 0.0, 0.5, 0.2843], ["In", 0.25, 0.75, 0.2843], ["In", 0.5, 0.0, 0.2843], ["In", 0.75, 0.25, 0.2843], ["In", 0.5, 0.5, 0.2843], ["In", 0.75, 0.75, 0.2843], ["As", 0.125, 0.375, 0.2369], ["As", 0.375, 0.125, 0.2369], ["As", 0.125, 0.875, 0.2369], ["As", 0.375, 0.625, 0.2369], ["As", 0.625, 0.375, 0.2369], ["As", 0.875, 0.125, 0.2369], ["As", 0.625, 0.875, 0.2369], ["As", 0.875, 0.625, 0.2369], ["In", 0.0, 0.25, 0.1896], ["In", 0.25, 0.0, 0.1896], ["In", 0.0, 0.75, 0.1896], ["In", 0.25, 0.5, 0.1896], ["In", 0.5, 0.25, 0.1896], ["In", 0.75, 0.0, 0.1896], ["In", 0.5, 0.75, 0.1896], ["In", 0.75, 0.5, 0.1896], ["As", 0.125, 0.125, 0.1422], ["As", 0.375, 0.375, 0.1422], ["As", 0.125, 0.625, 0.1422], ["As", 0.375, 0.875, 0.1422], ["As", 0.625, 0.125, 0.1422], ["As", 0.875, 0.375, 0.1422], ["As", 0.625, 0.625, 0.1422], ["As", 0.875, 0.875, 0.1422], ["In", 0.9941, 0.0077, 0.0956], ["In", 0.2429, 0.2578, 0.0958], ["In", 0.9961, 0.5114, 0.0927], ["In", 0.2462, 0.7519, 0.093], ["In", 0.4993, 0.0016, 0.0948], ["In", 0.7483, 0.2555, 0.0967], ["In", 0.4944, 0.5116, 0.0936], ["In", 0.7429, 0.7569, 0.0926], ["As", 0.1337, 0.392, 0.046], ["As", 0.3717, 0.1324, 0.0514], ["As", 0.1154, 0.8832, 0.0489], ["As", 0.3803, 0.6463, 0.0398], ["As", 0.6343, 0.3911, 0.0514], ["As", 0.877, 0.1428, 0.0472], ["As", 0.6245, 0.893, 0.0408], ["As", 0.8751, 0.6449, 0.0438], ["In", 0.0001, 0.2709, 0.0009], ["In", 0.2326, 0.0205, 0.0065], ["In", 0.9734, 0.7983, 0.9965], ["In", 0.2927, 0.4813, 0.9988], ["In", 0.5126, 0.2528, 0.0122], ["In", 0.7505, 0.0348, 0.9968], ["In", 0.4674, 0.8129, 0.9912], ["In", 0.7487, 0.5145, 0.0004], ["O", 0.6687, 0.7379, 0.6043], ["O", 0.437, 0.3862, 0.9815], ["O", 0.7041, 0.1873, 0.855], ["Zr", 0.1809, 0.1243, 0.5697], ["O", 0.9337, 0.9486, 0.5242], ["Zr", 0.3168, 0.3628, 0.5611], ["O", 0.2274, 0.8605, 0.8683], ["O", 0.3294, 0.6979, 0.5984], ["O", 0.6695, 0.9936, 0.8805], ["Hf", 0.5867, 0.8507, 0.8763], ["Zr", 0.3971, 0.6338, 0.6515], ["O", 0.1444, 0.2988, 0.5653], ["O", 0.7656, 0.732, 0.6742], ["Hf", 0.2661, 0.8989, 0.6475], ["O", 0.4058, 0.4693, 0.6733], ["Zr", 0.045, 0.6858, 0.8977], ["O", 0.0814, 0.4464, 0.8294], ["O", 0.932, 0.5795, 0.7632], ["O", 0.8643, 0.1908, 0.5191], ["O", 0.3395, 0.7197, 0.5185], ["O", 0.4112, 0.3255, 0.5005], ["O", 0.6049, 0.143, 0.9771], ["O", 0.7825, 0.3812, 0.7943], ["O", 0.5342, 0.5659, 0.7641], ["O", 0.9207, 0.1521, 0.6705], ["O", 0.7432, 0.5344, 0.707], ["O", 0.2382, 0.9703, 0.5886], ["O", 0.3273, 0.1887, 0.5445], ["O", 0.312, 0.4998, 0.5262], ["Zr", 0.0937, 0.6487, 0.6519], ["Zr", 0.6139, 0.1377, 0.914], ["O", 0.723, 0.9779, 0.5903], ["O", 0.0141, 0.1304, 0.5715], ["Zr", 0.8901, 0.586, 0.5694], ["O", 0.6476, 0.364, 0.6333], ["Zr", 0.8554, 0.0606, 0.5659], ["Zr", 0.2208, 0.6168, 0.5555], ["O", 0.0177, 0.0608, 0.7327], ["O", 0.0757, 0.7555, 0.949], ["O", 0.8788, 0.339, 0.7048], ["O", 0.2958, 0.9375, 0.7857], ["O", 0.4726, 0.8693, 0.5779], ["Zr", 0.0018, 0.0135, 0.6697], ["O", 0.2313, 0.4745, 0.5995], ["O", 0.8925, 0.8155, 0.7591], ["Zr", 0.996, 0.8236, 0.5619], ["O", 0.3352, 0.9181, 0.9698], ["O", 0.1463, 0.1227, 0.8155], ["O", 0.5507, 0.1063, 0.7924], ["O", 0.225, 0.0467, 0.9052], ["O", 0.5994, 0.3251, 0.7387], ["O", 0.1618, 0.1641, 0.6338], ["O", 0.466, 0.2129, 0.6844], ["Zr", 0.8114, 0.6927, 0.7351], ["O", 0.1287, 0.1406, 0.9822], ["Zr", 0.9417, 0.8517, 0.814], ["Hf", 0.9245, 0.4363, 0.917], ["O", 0.4323, 0.8817, 0.8485], ["Zr", 0.2524, 0.4636, 0.7138], ["Zr", 0.6773, 0.6083, 0.6524], ["O", 0.7565, 0.5562, 0.533], ["O", 0.2838, 0.136, 0.7363], ["O", 0.7769, 0.5199, 0.6096], ["O", 0.9837, 0.2529, 0.7794], ["Zr", 0.4806, 0.3417, 0.6451], ["O", 0.2466, 0.6162, 0.6808], ["O", 0.4083, 0.6553, 0.8219], ["O", 0.5425, 0.5571, 0.5313], ["O", 0.7062, 0.1762, 0.6842], ["Zr", 0.9683, 0.4815, 0.715], ["O", 0.392, 0.0225, 0.645], ["Zr", 0.5834, 0.7076, 0.792], ["Hf", 0.1152, 0.9981, 0.8613], ["O", 0.7596, 0.4728, 0.8898], ["O", 0.9045, 0.3293, 0.8678], ["O", 0.7282, 0.624, 0.7848], ["O", 0.3322, 0.4457, 0.7661], ["O", 0.4734, 0.0536, 0.9035], ["O", 0.5654, 0.296, 0.9048], ["Zr", 0.721, 0.3525, 0.8492], ["O", 0.6594, 0.78, 0.7408], ["O", 0.9897, 0.8966, 0.8822], ["Zr", 0.3004, 0.1551, 0.6759], ["O", 0.2241, 0.3155, 0.6895], ["O", 0.9752, 0.3442, 0.6193], ["O", 0.5956, 0.1259, 0.4956], ["Zr", 0.5415, 0.9906, 0.6131], ["O", 0.1119, 0.4878, 0.7474], ["Zr", 0.3572, 0.941, 0.9068], ["Zr", 0.6721, 0.4627, 0.7613], ["O", 0.1478, 0.1059, 0.5044], ["O", 0.8614, 0.4106, 0.9722], ["O", 0.6705, 0.6086, 0.9556], ["Zr", 0.5207, 0.223, 0.5378], ["Zr", 0.1728, 0.0419, 0.7633], ["O", 0.2831, 0.4754, 0.9347], ["Hf", 0.0386, 0.2717, 0.8377], ["Zr", 0.7946, 0.2771, 0.6506], ["Hf", 0.7321, 0.6353, 0.9025], ["O", 0.8927, 0.7428, 0.6033], ["O", 0.0925, 0.4733, 0.6691], ["O", 0.492, 0.8261, 0.9263], ["O", 0.8933, 0.6216, 0.9134], ["Hf", 0.7002, 0.0542, 0.818], ["O", 0.1882, 0.9967, 0.6859], ["O", 0.6173, 0.6939, 0.8569], ["O", 0.5132, 0.9954, 0.7274], ["O", 0.9593, 0.4478, 0.5353], ["O", 0.6241, 0.9125, 0.6582], ["O", 0.9399, 0.9503, 0.605], ["O", 0.979, 0.6994, 0.8355], ["Hf", 0.789, 0.8565, 0.6319], ["O", 0.5424, 0.5697, 0.6107], ["O", 0.0824, 0.9231, 0.8039], ["O", 0.1363, 0.6132, 0.4987], ["O", 0.3822, 0.8035, 0.6724], ["O", 0.3303, 0.286, 0.6225], ["O", 0.069, 0.5223, 0.9134], ["O", 0.84, 0.9727, 0.8337], ["O", 0.3674, 0.4344, 0.8631], ["Zr", 0.1446, 0.3449, 0.632], ["O", 0.1717, 0.3085, 0.874], ["Hf", 0.0732, 0.5903, 0.7988], ["O", 0.5862, 0.426, 0.8218], ["Zr", 0.3206, 0.8664, 0.5457], ["O", 0.0652, 0.6215, 0.5898], ["Zr", 0.8351, 0.9489, 0.906], ["O", 0.8793, 0.9195, 0.679], ["O", 0.7771, 0.0867, 0.9346], ["Zr", 0.4338, 0.4949, 0.8094], ["O", 0.1846, 0.7007, 0.7797], ["O", 0.4824, 0.366, 0.5785], ["O", 0.5431, 0.1392, 0.5896], ["O", 0.32, 0.2366, 0.9307], ["O", 0.8201, 0.2128, 0.5946], ["O", 0.4579, 0.8049, 0.7632], ["O", 0.9591, 0.6307, 0.6858], ["O", 0.7478, 0.8081, 0.9012], ["O", 0.3784, 0.9548, 0.5022], ["O", 0.1257, 0.809, 0.6449], ["Zr", 0.4145, 0.3565, 0.92], ["Zr", 0.1584, 0.1989, 0.9241], ["O", 0.5396, 0.6723, 0.6808], ["O", 0.9145, 0.7105, 0.5257], ["O", 0.0342, 0.3132, 0.9403], ["Hf", 0.463, 0.9612, 0.7874], ["Zr", 0.2871, 0.7729, 0.8183], ["Zr", 0.961, 0.2894, 0.5615], ["Zr", 0.5353, 0.8367, 0.705], ["Zr", 0.5504, 0.7119, 0.5629], ["Zr", 0.6406, 0.461, 0.5686], ["O", 0.6147, 0.8994, 0.8118], ["O", 0.8692, 0.9102, 0.967], ["O", 0.1544, 0.7998, 0.5471], ["O", 0.1809, 0.6329, 0.8567], ["Zr", 0.5923, 0.1672, 0.7296], ["O", 0.0365, 0.1365, 0.882], ["O", 0.636, 0.7662, 0.518], ["O", 0.6551, 0.3229, 0.5331], ["Zr", 0.8967, 0.1837, 0.7365], ["Zr", 0.2023, 0.4731, 0.879], ["O", 0.7572, 0.123, 0.7635]]}, "structure_after_r2scan": {"lattice_angstrom": [[12.219, 0.0, 0.0], [0.0, 12.219, 0.0], [0.0, 0.0, 32.231]], "sites_fractional": [["In", 0.0102, 0.0213, 0.4756], ["In", 0.2709, 0.1983, 0.4768], ["In", 0.0194, 0.4913, 0.4767], ["In", 0.2334, 0.71, 0.4641], ["In", 0.5084, 0.9853, 0.4637], ["In", 0.7331, 0.2233, 0.4781], ["In", 0.449, 0.4791, 0.4823], ["In", 0.7647, 0.6786, 0.4896], ["As", 0.1365, 0.3491, 0.4335], ["As", 0.3836, 0.1118, 0.4182], ["As", 0.1207, 0.8705, 0.4301], ["As", 0.3795, 0.6075, 0.4216], ["As", 0.6201, 0.3762, 0.4337], ["As", 0.8702, 0.1188, 0.425], ["As", 0.6456, 0.8512, 0.4299], ["As", 0.8802, 0.6035, 0.428], ["In", 0.9985, 0.248, 0.3806], ["In", 0.2423, 0.9906, 0.3783], ["In", 0.9953, 0.7478, 0.3807], ["In", 0.241, 0.4862, 0.3795], ["In", 0.5071, 0.2576, 0.3798], ["In", 0.7424, 0.9904, 0.3792], ["In", 0.5059, 0.7535, 0.3799], ["In", 0.7415, 0.4895, 0.3806], ["As", 0.125, 0.125, 0.3317], ["As", 0.375, 0.375, 0.3317], ["As", 0.125, 0.625, 0.3317], ["As", 0.375, 0.875, 0.3317], ["As", 0.625, 0.125, 0.3317], ["As", 0.875, 0.375, 0.3317], ["As", 0.625, 0.625, 0.3317], ["As", 0.875, 0.875, 0.3317], ["In", 0.0, 0.0, 0.2843], ["In", 0.25, 0.25, 0.2843], ["In", 0.0, 0.5, 0.2843], ["In", 0.25, 0.75, 0.2843], ["In", 0.5, 0.0, 0.2843], ["In", 0.75, 0.25, 0.2843], ["In", 0.5, 0.5, 0.2843], ["In", 0.75, 0.75, 0.2843], ["As", 0.125, 0.375, 0.2369], ["As", 0.375, 0.125, 0.2369], ["As", 0.125, 0.875, 0.2369], ["As", 0.375, 0.625, 0.2369], ["As", 0.625, 0.375, 0.2369], ["As", 0.875, 0.125, 0.2369], ["As", 0.625, 0.875, 0.2369], ["As", 0.875, 0.625, 0.2369], ["In", 0.0, 0.25, 0.1896], ["In", 0.25, 0.0, 0.1896], ["In", 0.0, 0.75, 0.1896], ["In", 0.25, 0.5, 0.1896], ["In", 0.5, 0.25, 0.1896], ["In", 0.75, 0.0, 0.1896], ["In", 0.5, 0.75, 0.1896], ["In", 0.75, 0.5, 0.1896], ["As", 0.125, 0.125, 0.1422], ["As", 0.375, 0.375, 0.1422], ["As", 0.125, 0.625, 0.1422], ["As", 0.375, 0.875, 0.1422], ["As", 0.625, 0.125, 0.1422], ["As", 0.875, 0.375, 0.1422], ["As", 0.625, 0.625, 0.1422], ["As", 0.875, 0.875, 0.1422], ["In", 0.9949, 0.0061, 0.0953], ["In", 0.2428, 0.2571, 0.0955], ["In", 0.9964, 0.5099, 0.0928], ["In", 0.2465, 0.7507, 0.0928], ["In", 0.4999, 0.0, 0.0943], ["In", 0.7483, 0.2542, 0.0965], ["In", 0.4934, 0.5112, 0.0936], ["In", 0.7429, 0.7558, 0.0923], ["As", 0.1301, 0.3882, 0.0457], ["As", 0.3686, 0.1283, 0.0515], ["As", 0.1132, 0.8787, 0.0487], ["As", 0.3775, 0.6414, 0.0397], ["As", 0.6294, 0.386, 0.0516], ["As", 0.8739, 0.1378, 0.0475], ["As", 0.6212, 0.8868, 0.0404], ["As", 0.8738, 0.6407, 0.044], ["In", 0.9938, 0.2675, 0.0015], ["In", 0.2295, 0.0172, 0.0064], ["In", 0.9707, 0.793, 0.9963], ["In", 0.2877, 0.4764, 0.9985], ["In", 0.5084, 0.2478, 0.0117], ["In", 0.7472, 0.0287, 0.9973], ["In", 0.4621, 0.8063, 0.9915], ["In", 0.7454, 0.5085, 0.0017], ["O", 0.6655, 0.7238, 0.6048], ["O", 0.4299, 0.3803, 0.9819], ["O", 0.6941, 0.1766, 0.856], ["Zr", 0.1786, 0.1108, 0.5701], ["O", 0.9324, 0.9346, 0.5249], ["Zr", 0.3136, 0.3509, 0.5615], ["O", 0.2196, 0.8498, 0.8691], ["O", 0.3187, 0.6864, 0.6005], ["O", 0.6592, 0.9823, 0.8818], ["Hf", 0.5794, 0.8381, 0.8766], ["Zr", 0.3937, 0.6192, 0.6521], ["O", 0.142, 0.2853, 0.5661], ["O", 0.7618, 0.718, 0.6747], ["Hf", 0.2624, 0.882, 0.647], ["O", 0.4023, 0.4543, 0.6741], ["Zr", 0.0381, 0.6768, 0.8977], ["O", 0.073, 0.4349, 0.8297], ["O", 0.9257, 0.5658, 0.7632], ["O", 0.8633, 0.1753, 0.5196], ["O", 0.338, 0.7075, 0.5193], ["O", 0.408, 0.3151, 0.501], ["O", 0.6008, 0.1349, 0.9783], ["O", 0.7748, 0.3687, 0.795], ["O", 0.5274, 0.553, 0.7649], ["O", 0.9177, 0.1377, 0.6703], ["O", 0.7364, 0.5203, 0.7075], ["O", 0.2353, 0.9568, 0.5886], ["O", 0.3256, 0.1771, 0.5447], ["O", 0.3089, 0.4881, 0.527], ["Zr", 0.0923, 0.6335, 0.652], ["Zr", 0.6058, 0.1279, 0.915], ["O", 0.72, 0.9637, 0.591], ["O", 0.0125, 0.1151, 0.572], ["Zr", 0.8876, 0.5715, 0.5705], ["O", 0.6441, 0.3488, 0.6335], ["Zr", 0.8527, 0.0459, 0.5665], ["Zr", 0.2175, 0.6049, 0.556], ["O", 0.0126, 0.048, 0.7328], ["O", 0.0714, 0.7432, 0.9496], ["O", 0.8777, 0.3254, 0.7051], ["O", 0.2882, 0.9223, 0.7866], ["O", 0.4694, 0.8531, 0.5781], ["Zr", 0.9987, 0.9993, 0.6698], ["O", 0.2284, 0.4619, 0.6002], ["O", 0.8869, 0.8005, 0.7596], ["Zr", 0.9942, 0.8088, 0.5628], ["O", 0.331, 0.9114, 0.9709], ["O", 0.1435, 0.1087, 0.8163], ["O", 0.542, 0.0933, 0.7933], ["O", 0.2146, 0.0347, 0.9072], ["O", 0.59, 0.3108, 0.7408], ["O", 0.1596, 0.1505, 0.634], ["O", 0.4636, 0.1963, 0.684], ["Zr", 0.8051, 0.6788, 0.7354], ["O", 0.1209, 0.1351, 0.9835], ["Zr", 0.9329, 0.8402, 0.8145], ["Hf", 0.9168, 0.4273, 0.9176], ["O", 0.4253, 0.8727, 0.8497], ["Zr", 0.2486, 0.4484, 0.7144], ["Zr", 0.6729, 0.5949, 0.6525], ["O", 0.7533, 0.5429, 0.5342], ["O", 0.2811, 0.1172, 0.7365], ["O", 0.7738, 0.5046, 0.6105], ["O", 0.9717, 0.2345, 0.7808], ["Zr", 0.4774, 0.3271, 0.6456], ["O", 0.2439, 0.6013, 0.6821], ["O", 0.4007, 0.6427, 0.8229], ["O", 0.5389, 0.544, 0.532], ["O", 0.7099, 0.17, 0.6876], ["Zr", 0.9656, 0.468, 0.715], ["O", 0.3889, 0.0053, 0.6451], ["Zr", 0.578, 0.6946, 0.7922], ["Hf", 0.1074, 0.9859, 0.862], ["O", 0.752, 0.4615, 0.8917], ["O", 0.897, 0.3191, 0.8685], ["O", 0.7219, 0.6097, 0.7855], ["O", 0.3253, 0.4322, 0.7675], ["O", 0.4628, 0.0477, 0.9054], ["O", 0.5565, 0.2858, 0.9074], ["Zr", 0.7149, 0.3417, 0.8501], ["O", 0.6543, 0.7665, 0.7413], ["O", 0.9819, 0.8828, 0.8828], ["Zr", 0.2977, 0.1386, 0.6763], ["O", 0.2206, 0.2992, 0.6905], ["O", 0.972, 0.3293, 0.6197], ["O", 0.5934, 0.1161, 0.4956], ["Zr", 0.5383, 0.9757, 0.6129], ["O", 0.1074, 0.476, 0.7481], ["Zr", 0.3501, 0.9322, 0.9073], ["Zr", 0.665, 0.4493, 0.7616], ["O", 0.1454, 0.0968, 0.5049], ["O", 0.8593, 0.4046, 0.9741], ["O", 0.6656, 0.6013, 0.9571], ["Zr", 0.5159, 0.2101, 0.5378], ["Zr", 0.1658, 0.0282, 0.7641], ["O", 0.2759, 0.4683, 0.9347], ["Hf", 0.0294, 0.26, 0.8382], ["Zr", 0.795, 0.2665, 0.6504], ["Hf", 0.7252, 0.6248, 0.9034], ["O", 0.8893, 0.7281, 0.6041], ["O", 0.0908, 0.4575, 0.6698], ["O", 0.4844, 0.8164, 0.9269], ["O", 0.8861, 0.6126, 0.9141], ["Hf", 0.6905, 0.0426, 0.8191], ["O", 0.1837, 0.9808, 0.6844], ["O", 0.6113, 0.6818, 0.8574], ["O", 0.5099, 0.9816, 0.7281], ["O", 0.9568, 0.4337, 0.5358], ["O", 0.6197, 0.8984, 0.6586], ["O", 0.9357, 0.9357, 0.6058], ["O", 0.9713, 0.688, 0.8356], ["Hf", 0.7864, 0.8429, 0.6328], ["O", 0.5381, 0.5565, 0.6112], ["O", 0.0735, 0.9115, 0.8046], ["O", 0.134, 0.6024, 0.499], ["O", 0.3781, 0.7885, 0.6733], ["O", 0.3259, 0.2737, 0.6231], ["O", 0.0608, 0.5122, 0.9133], ["O", 0.8302, 0.9598, 0.8351], ["O", 0.358, 0.4215, 0.8636], ["Zr", 0.1431, 0.3301, 0.6326], ["O", 0.1632, 0.2967, 0.8745], ["Hf", 0.0654, 0.5786, 0.7987], ["O", 0.5798, 0.4147, 0.8234], ["Zr", 0.3184, 0.8547, 0.5454], ["O", 0.0616, 0.6076, 0.5898], ["Zr", 0.8267, 0.9381, 0.9063], ["O", 0.8746, 0.9072, 0.6799], ["O", 0.77, 0.077, 0.9348], ["Zr", 0.4274, 0.4821, 0.8103], ["O", 0.1768, 0.6895, 0.7803], ["O", 0.4791, 0.3524, 0.5792], ["O", 0.5369, 0.1241, 0.5892], ["O", 0.31, 0.228, 0.9333], ["O", 0.8182, 0.1978, 0.5949], ["O", 0.4525, 0.7922, 0.7635], ["O", 0.9578, 0.616, 0.6857], ["O", 0.7392, 0.7974, 0.9027], ["O", 0.3765, 0.9448, 0.5025], ["O", 0.1211, 0.7937, 0.644], ["Zr", 0.4051, 0.3467, 0.9204], ["Zr", 0.1499, 0.1883, 0.9247], ["O", 0.5356, 0.6576, 0.6817], ["O", 0.9136, 0.6955, 0.5268], ["O", 0.0259, 0.3033, 0.9404], ["Hf", 0.4553, 0.9481, 0.7874], ["Zr", 0.2788, 0.7595, 0.8191], ["Zr", 0.9594, 0.2744, 0.5617], ["Zr", 0.5298, 0.823, 0.7051], ["Zr", 0.5498, 0.6985, 0.5623], ["Zr", 0.6372, 0.4467, 0.5691], ["O", 0.6072, 0.8863, 0.8125], ["O", 0.8643, 0.9032, 0.9676], ["O", 0.1524, 0.7864, 0.5472], ["O", 0.1733, 0.6223, 0.8572], ["Zr", 0.5882, 0.1531, 0.7306], ["O", 0.0276, 0.1248, 0.8818], ["O", 0.6367, 0.7531, 0.5181], ["O", 0.6519, 0.3099, 0.5339], ["Zr", 0.8875, 0.1683, 0.7358], ["Zr", 0.1932, 0.4617, 0.879], ["O", 0.7493, 0.1078, 0.7649]]}, "definitions": "The barrier for holes is the channel's valence edge less the insulator's, and that for electrons is the insulator's conduction edge less the channel's. By our own rule, the glass's valence edge passes over one filled level for every 20 anions, which in oxides usually puts it 0.2 to 0.7 eV under the highest, and with nitrogen can put it further. Its conduction edge passes over up to as many empty levels that are spread over fewer than ten atoms.", "run_times": ["r²SCAN and HSE06 on the channel's crystal in our DFT code (8 atoms): 52 s on 16 vCPUs (AMD EPYC).", "melt, quench and vibrations of the glass with PET-MAD, 6 runs (105 atoms): 776 to 2,480 s each on 4 vCPUs (AMD EPYC, Intel Xeon).", "r²SCAN relaxation of the glass in our DFT code, 6 runs (105 atoms): 126 to 591 s each on 16 vCPUs (AMD EPYC, Intel Xeon).", "levels of the glass in our DFT code, once with HSE06 and twice with dielectric-dependent PBE0, 6 runs (105 atoms): 230 to 538 s each on 16 vCPUs (AMD EPYC, Intel Xeon).", "melt and quench of the insulator on the channel with PET-MAD, 10 runs (250 atoms): 624 to 1,853 s each on 16 vCPUs (AMD EPYC, Intel Xeon).", "r²SCAN relaxation of the stack in our DFT code, 10 runs (250 atoms): 372 to 615 s each on 16 vCPUs (AMD EPYC, Intel Xeon)."]}